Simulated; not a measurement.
{"material": "amorphous Si₅₀Ti₂₅La₁₆Sr₉ oxide", "nominal_atomic_percent": {"La": 5.65, "O": 64.66, "Si": 17.67, "Sr": 3.18, "Ti": 8.83}, "how_its_cells_were_made": "The learned potential PET-MAD-S 1.6 cooled 6 melts of about 102 atoms (starting temperature 3800 to 4200 K) at 84 to 93 K/ps, with its pressure corrected to DFT's, to 45% of their starting temperature, and then to 300 K in a few ps. VASP, in r²SCAN+rVV10 without spin, then relaxed each glass's atoms and volume at 0 K. Springs kept the hot anions from pairing. So fast a quench leaves more disorder than a real glass has, and the composition may really crystallise or unmix.", "cell": "Number 1 of 6. One cell's values scatter about the glass's.", "atoms_in_the_cell": {"La": 6, "O": 66, "Si": 18, "Sr": 3, "Ti": 9}, "structure": {"method": "A learned potential's quench, last relaxed in r²SCAN+rVV10 by our DFT code.", "cubic_cell_side_angstrom": 11.204, "positions_angstrom": {"La": [[2.79, 10.48, 9.9], [10.79, 0.48, 4.28], [5.17, 7.3, 0.39], [6.33, 2.82, 0.7], [2.55, 4.96, 1.78], [3.71, 3.52, 9.38]], "O": [[0.94, 10.08, 8.68], [6.7, 11.15, 2.85], [1.5, 10.5, 3.97], [5.82, 10.2, 0.45], [0.44, 0.6, 6.66], [2.21, 0.92, 0.67], [5.57, 7.29, 7.01], [8.33, 4.5, 4.02], [0.92, 3.44, 0.6], [2.46, 10.29, 6.52], [3.17, 5.62, 10.94], [3.17, 7.98, 7.89], [8.97, 9.74, 10.1], [7.25, 3.13, 5.96], [9.65, 0.82, 8.83], [8.46, 3.16, 8.51], [4.61, 10.5, 8.51], [6.16, 2.68, 3.1], [5.88, 8.77, 2.29], [3.32, 1.19, 4.93], [0.53, 5.92, 1.01], [7.52, 7.3, 10.97], [10.22, 2.61, 10.56], [1.03, 7.16, 9.78], [9.99, 3.17, 5.49], [3.93, 6.77, 2.54], [2.52, 5.36, 8.26], [11.04, 3.02, 8.13], [10.92, 1.48, 2.16], [5.67, 1.65, 7.68], [8.36, 1.74, 4.04], [4.88, 4.72, 7.16], [3.9, 3.1, 0.68], [4.92, 1.33, 10.14], [4.92, 6.32, 9.34], [7.1, 11.13, 9.15], [10.78, 8.36, 0.42], [3.35, 3.99, 4.66], [9.0, 6.51, 2.4], [6.52, 5.35, 1.34], [7.81, 1.12, 0.3], [6.1, 7.18, 4.26], [9.03, 7.63, 6.08], [8.18, 4.45, 10.66], [10.03, 6.02, 10.52], [10.92, 4.88, 3.72], [4.13, 8.85, 5.34], [4.14, 10.04, 3.16], [11.08, 10.96, 0.03], [9.46, 4.19, 1.64], [11.2, 9.23, 6.31], [2.7, 2.44, 2.72], [8.87, 9.97, 1.32], [3.43, 6.47, 5.73], [4.65, 0.79, 1.7], [2.0, 1.61, 9.21], [7.22, 5.54, 8.26], [8.02, 0.8, 6.88], [3.38, 8.31, 10.61], [2.65, 3.02, 7.08], [1.07, 2.68, 4.64], [6.08, 0.96, 5.14], [8.92, 9.74, 7.52], [9.24, 10.04, 4.83], [0.93, 4.92, 6.03], [6.03, 3.67, 9.65]], "Si": [[5.36, 10.45, 2.08], [0.15, 3.99, 5.03], [0.09, 6.95, 11.04], [9.48, 5.1, 3.0], [6.71, 1.63, 6.47], [2.72, 2.55, 4.35], [10.02, 9.76, 0.16], [8.47, 11.13, 8.19], [3.38, 1.73, 1.42], [7.45, 4.21, 9.22], [5.51, 0.53, 8.89], [0.96, 10.26, 7.11], [6.74, 1.32, 3.7], [4.03, 7.76, 6.56], [8.49, 3.14, 4.9], [5.61, 5.95, 7.94], [9.83, 2.41, 8.98], [9.58, 9.1, 6.11]], "Sr": [[8.79, 7.51, 8.65], [5.64, 4.87, 4.6], [8.02, 8.51, 3.44]], "Ti": [[2.76, 4.92, 6.55], [10.6, 4.31, 0.2], [2.86, 6.93, 9.47], [7.57, 10.65, 0.02], [4.73, 8.03, 3.62], [8.07, 5.92, 0.69], [1.3, 1.99, 7.66], [0.36, 1.46, 0.59], [3.04, 10.55, 4.78]]}}, "density": {"method": "The volume that VASP's r²SCAN+rVV10 gave after the learned potential's quench.", "known_error": "It was 4% from the measured density (root mean square) in 45 oxide glasses and dense films.", "g_per_cm3": 3.65}, "thermal_conductivity": {"method": "Calculated by the harmonic theory of Allen and Feldman, in r²SCAN+rVV10 without spin, by our plane-wave PAW DFT code. That relaxed the cell's atoms again at its volume, to 0.003 eV/Å, and found its force constants by perturbation theory, at 500 eV and Γ. They were interpolated to 4×4×4 wavevectors, with the long-ranged forces of the Born charges. A mode's diffusivity sums its couplings to the others by the heat flux, and we gave that sum's delta function a Gaussian's standard deviation of 1.3 meV, which is four spacings of the lower half of the modes. The modes have Bose–Einstein statistics, and the structure is frozen at every temperature. Anharmonicity, the long free paths of sound waves, any electrons' heat and a film's interfaces are left out.", "known_error": "It usually reads low, and it failed its check on films. For about 55 bulk oxide glasses at room temperature, it gave a median 0.8 of the measured value, and 0.65 to 1.1 for eight in ten. About a quarter of those were measured as diffusivities, which we multiplied by our own heat capacities. For 19 oxide and nitride films the median was 0.8 too, but that range was 0.5 to 1.6, and it predicted the changes between one laboratory's films no better than assuming none. In–Zn and In–Ga–Zn oxides read 0.45 to 0.75, and no oxide of Hf or Zr could be checked. Other temperatures are nearly unchecked, and the cold values can be much lower still, as Si₃N₄'s was at 100 K.", "at_300_k_w_per_m_k": 0.673, "along_x_y_and_z_at_300_k_w_per_m_k": [0.73, 0.629, 0.659], "by_temperature_w_per_m_k": {"100 K": 0.362, "150 K": 0.48, "200 K": 0.564, "250 K": 0.626, "300 K": 0.673, "400 K": 0.736, "500 K": 0.775, "600 K": 0.801}}, "dielectric_response": {"method": "Perturbation theory in r²SCAN+rVV10 by our DFT code, on a shifted 2×2×2 mesh, with the ions' part from the harmonic modes at Γ. One soft mode can dominate that part in a cell.", "known_error": "These weren't themselves checked against measurements. In 356 oxide cells both constants were a median 2% above those of a method in VASP, whose static constant erred by about 25% against measured oxides. That one was 1.6 to 1.8 times too high for five of nine films with much La or Zr, and only 0.4 to 0.6 of the four highest measured constants, those of Nb₂O₅, SrTa₂O₆, LaLuO₃ and a bismuth borate.", "electronic_dielectric_constant": 3.15, "static_dielectric_constant": 11.1, "mean_born_charges_e": {"La": 4.01, "O": -1.94, "Si": 3.34, "Sr": 2.61, "Ti": 4.01}}, "run_times": ["r²SCAN+rVV10 relaxation, perturbation theory with a field and Allen–Feldman sums in our DFT code (102 atoms): 715 s on 16 vCPUs (AMD EPYC)."]}